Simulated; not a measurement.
{"formula": "Ba2Pd6CuP", "space_group": "R-3m", "property": "optical response and colour of a metal", "method": {"name": "r²SCAN", "program": "dft", "known_error": "In our tests on 21 metals, its reflectance near 633 nm missed the measured one by 4 percentage points in the median, but by 19 to 28 in copper, TiN and AuAl₂, and in an earlier test by 38 in VN."}, "notes": ["The spectrum is that of independent particles, without local fields or spin–orbit coupling. The free electrons' damping isn't calculated, but taken as 0.1 eV. The transitions between bands are smeared by 0.1 eV, and their lifetimes, which would smooth peaks and dips, are left out.", "A reflectance is a flat surface's at normal incidence, and the colour is that of its mirror reflection in daylight. They and ε are means over polarisations. The film is free-standing and has that mean ε, and the sunlight is AM1.5G. The sphere is far smaller than the wavelength, and a value for a range is a mean over photon energy. The dip is the lowest clear local minimum from 390 to 750 nm, and its place is only rough."], "caution": "Some of these results are doubtful; see the notes after them.", "values": {"unscreened_plasma_energy_of_free_electrons_eV": null, "polarisation_of_plasmon_and_onset": "none, as they are those of the mean ε", "lowest_plasmon_eV": null, "interband_onset_eV": null, "reflectance_percent": {"450 nm": 53, "550 nm": 47, "633 nm": 46, "650 nm": 47}, "permittivity_at_633_nm": {"ε1": 1.3, "ε2": 12}, "dip_in_reflectance": {"wavelength_nm": 610, "reflectance_percent": 45}, "interband_ε2": {"0.5 eV": 46, "0.75 eV": 30, "1 eV": 33, "1.25 eV": 34, "1.5 eV": 24, "2 eV": 12, "3 eV": 10, "5 eV": 5.3}, "colour_CIELAB": {"L*": 75, "a*": -2, "b*": -5, "C*": 5}, "sunlight_absorbed_by_an_opaque_piece_percent": 47, "daylight_through_a_10_nm_film_percent": 30, "width_of_hyperbolic_range_eV": 0.0, "absorption_of_a_small_sphere_in_water_um2_per_um3": {"400 to 700 nm": 20, "700 to 1350 nm": 5.6}, "mean_interband_ε2_from_800_to_2500_nm": 33}, "structure": {"cell": {"a": 6.835, "c": 15.269}, "sites": [["Ba", "6c", 0, 0, 0.2082], ["Pd", "18h", 0.1351, 0.8649, 0.6136], ["Cu", "3a", 0, 0, 0], ["P", "3b", 0, 0, 0.5]], "relaxed_in": "r²SCAN", "starting_structure": "a calculated one from the Alexandria database"}, "ground_state": {"method": "r²SCAN", "program": "dft", "energy_above_hull_meV_per_atom": 89, "magnetic_order": "none"}, "notes_on_the_results": {"notes": ["In this method it is a semimetal, whose few free carriers depend on how the Fermi level is smeared. Their plasma energy comes out about 1.5 eV (1.6 across c and 1.2 along c), which is too rough to count as a value, and the plasmon gets none either.", "Up to 8 eV, the mean ε₂ of the transitions between bands has local peaks of 36 at 1.2 eV and 17 at 2.4 eV. It is already over 1 at 0.3 eV, the lowest energy that is looked at, so no onset is given.", "At 633 nm, by axis, ε is −2.4 + 14i across c and 8.6 + 8.5i along c. Depending on the polarisation, it reflects 51% across c and 34% along c, a contrast of 17 points.", "The absorption of a small sphere of it in water has no strong, clear peak between 0.5 and 5 eV, but rises to 68 μm² per μm³ by 5 eV. The sphere's plasmon needs ε₁ near −3.5 and a small ε₂.", "From 5.67 eV to 8 eV, the highest that is looked at, ε₁ is negative for one polarisation and positive for another, and that is the widest of several such stretches. But to count as hyperbolic it has to be larger in size than ε₂ in both, and no such range is 0.05 eV wide. Within that stretch it comes nearest at 6.64 eV, where ε is 0.77 + 3.7i across c and −1.3 + 4.3i along c."]}, "run_times": {"this_property": ["r²SCAN single point with independent-particle optics (10 atoms, 7×7×7 k-mesh, 177 bands, k·p interpolation between the k-points): 2.0 min on 4 vCPUs (Intel Xeon)."]}}